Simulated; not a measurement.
{"formula": "CaCuO2", "space_group": "Cmcm", "property": "band gap and magnetic moments under pressure", "method": {"name": "r²SCAN, from cells of slightly less and more volume with the shape and atoms relaxed, at 0 K", "program": "dft", "known_error": "In our tests of r²SCAN on nine mostly stiff crystals without moments, the gap's dE/d ln V was on average 1.0 eV from the measured one and its dE/dP 7 meV per GPa, though a soft crystal's error per GPa can be many times that, and those tests say nothing of a magnet's slopes."}, "notes": ["The remaining notes are on the crystal's structure and ground state.", "r²SCAN can choose the wrong magnetic order, or give one to a crystal that really has none."], "caution": "Some of these results are doubtful; see the notes after them.", "values": {"gap_slope_with_pressure_meV_per_GPa": 0.8, "gap_slope_with_log_volume_eV": -0.08, "least_direct_gap_slope_with_log_volume_eV": -0.18, "log_moment_slope_with_log_volume": 0.03, "hydrostatic_bulk_modulus_GPa": 101}, "measured": ["Measured on CaCuO2 (P4/mmm): bulk modulus 96 GPa."], "structure": {"cell": {"a": 3.304, "b": 15.786, "c": 3.823}, "sites": [["Ca", "4c", 0, 0.1718, 0.25], ["Cu", "4c", 0, 0.4374, 0.25], ["O", "4c", 0, 0.3168, 0.25], ["O", "4c", 0, 0.5591, 0.25]], "relaxed_in": "r²SCAN", "starting_structure": "a calculated one from the Alexandria database"}, "ground_state": {"method": "r²SCAN", "program": "dft", "energy_above_hull_meV_per_atom": 19, "band_gap_eV": 1.23, "magnetic_order": "antiferromagnetic"}, "notes_on_the_results": {"notes": ["With 2% less and more volume (steps of 0.02 in ln V), and the shape and atoms relaxed, in the same magnetic order, the pressure changes by +2.12 and −1.94 GPa, which is a bulk modulus of 101 GPa. Each 1% of volume changes a by 0.66%, b by 0.11% and c by 0.23%.", "The r²SCAN gap changes by +1 meV when squeezed and by −2 meV when stretched, so dE/d ln V is −0.08 eV and dE/dP is 0.8 meV per GPa.", "The least direct gap changes by +3 meV when squeezed and by −4 meV when stretched, so its dE/d ln V is −0.18 eV and its dE/dP is 1.7 meV per GPa.", "The integral of the spin density's size, which is 0.19 μB per atom, changes by −0.07% when squeezed and by +0.06% when stretched, so d ln m/d ln V is 0.03.", "A slope of under 1 eV in the volume is within the method's error, so even its sign is unsure.", "The remaining notes are on the crystal's structure and ground state.", "Another structure of this formula, one from the Materials Project in space group P4/mmm, lies 11 meV per atom below the crystal.", "Without a U, the gap in r²SCAN of a compound with moments on an open d shell can be several times too narrow."]}, "run_times": {"this_property": ["r²SCAN relaxation in a fixed cell, 9 runs (16 atoms, 216 k-points, spin-polarised): from 28 s (2 steps) to 43 s (4 steps) on 16 vCPUs (AMD EPYC), summing to 5.3 min.", "r²SCAN single point with band energies, 3 runs (16 atoms, 216 k-points, spin-polarised): from 25 s (bands at 90 k-points) to 34 s (bands at 109 k-points) on 16 vCPUs (AMD EPYC), summing to 90 s.", "Together these used 1.8 vCPU-hours."]}}